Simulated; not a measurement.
{"formula": "InGeSe3", "space_group": "P-31m", "property": "Seebeck coefficient against doping and temperature", "of": {"carriers": "electrons"}, "method": {"name": "Boltzmann equation at a constant relaxation time, on HSE06's bands with spin–orbit coupling, as our own script fitted them to its levels and r²SCAN's", "program": "The DFT code and BoltzTraP2 26.3.1"}, "notes": ["BoltzTraP2 interpolated the bands from 195 k-points that symmetry leaves distinct, and misses further points near the edges by about 2 meV.", "Each mass is that of one parabolic band with as many electrons and the same conductivity or Seebeck coefficient.", "The values without an axis are for grains of all orientations side by side.", "While one sign of carrier conducts, the coefficient depends on how the relaxation time changes with energy, and not on its length. The second set of values has scattering in proportion to the density of states, which in doped crystals missed measurements by more, nearly always falling short, and sometimes had the wrong sign.", "Doping only moves the Fermi level in the static crystal's bands, which is crude at 10²¹ per cm³. Phonon drag and polarons are left out, and whether the crystal can be so doped or so heated isn't calculated."], "caution": "Some of these results are doubtful; see the notes after them.", "values": {"net_doping_per_cm3": [1e+18, 1e+19, 1e+20, 1e+21], "seebeck_coefficient_microvolt_per_K": {"300 K": [-247, -89, -23, null], "600 K": [-336, -156, -49, null], "900 K": [-393, -206, -82, null]}, "seebeck_coefficient_with_scattering_by_density_of_states_microvolt_per_K": {"300 K": [-198, -56, -6, null], "600 K": [-283, -109, -9, null], "900 K": [-334, -149, -15, null]}, "seebeck_coefficient_by_axis_microvolt_per_K": {"a": {"300 K": [-247, -89, -23, null], "600 K": [-336, -156, -48, null], "900 K": [-393, -206, -79, null]}, "c": {"300 K": [-247, -89, -23, null], "600 K": [-336, -156, -52, null], "900 K": [-394, -207, -92, null]}}, "conductivity_over_relaxation_time_1e18_per_ohm_m_s": {"300 K": [0.19, 1.8, 14, null], "600 K": [0.18, 1.7, 13, null], "900 K": [0.17, 1.6, 13, null]}, "conductivity_over_relaxation_time_by_axis_1e18_per_ohm_m_s": {"a": {"300 K": [0.22, 2.1, 16, null], "600 K": [0.21, 2.0, 15, null], "900 K": [0.19, 1.9, 14, null]}, "c": {"300 K": [0.14, 1.3, 9.7, null], "600 K": [0.13, 1.2, 9.5, null], "900 K": [0.12, 1.2, 9.1, null]}}, "undoped_seebeck_coefficient_microvolt_per_K": {"900 K": -527}, "undoped_seebeck_coefficient_with_scattering_by_density_of_states_microvolt_per_K": {"900 K": -735}, "undoped_seebeck_coefficient_by_axis_microvolt_per_K": {"a": {"900 K": -633}, "c": {"900 K": -262}}, "undoped_conductivity_over_relaxation_time_1e18_per_ohm_m_s": {"900 K": 0.0017}, "undoped_conductivity_over_relaxation_time_by_axis_1e18_per_ohm_m_s": {"a": {"900 K": 0.0019}, "c": {"900 K": 0.0015}}, "undoped_carriers_of_each_sign_per_cm3": {"900 K": 8700000000000000.0}, "fermi_level_above_the_conduction_band_bottom_eV": {"300 K": [0.0, 0.11, 0.45, null], "600 K": [-0.07, 0.09, 0.44, null], "900 K": [-0.16, 0.05, 0.41, null]}, "conductivity_mass_in_electron_masses": {"300 K": [0.15, 0.16, 0.21, null], "600 K": [0.16, 0.16, 0.21, null], "900 K": [0.17, 0.17, 0.23, null]}, "seebeck_mass_in_electron_masses": {"300 K": [0.14, 0.15, 0.16, null], "600 K": [0.15, 0.15, 0.18, null], "900 K": [0.15, 0.16, 0.21, null]}, "highest_power_factor_over_relaxation_time_1e10_W_per_m_K2_s": {"300 K": 1.5, "600 K": 4.3, "900 K": 10}, "doping_at_that_power_factor_per_cm3": {"300 K": 5e+18, "600 K": 1e+19, "900 K": 2e+20}, "seebeck_coefficient_at_that_power_factor_microvolt_per_K": {"300 K": -133, "600 K": -131, "900 K": -78}, "with_a_coefficient_of_at_least_100_microvolt_per_K": {"highest_power_factor_over_relaxation_time_1e10_W_per_m_K2_s": {"900 K": 8.0}, "doping_at_that_power_factor_per_cm3": {"900 K": 4e+19}, "seebeck_coefficient_at_that_power_factor_microvolt_per_K": {"900 K": -119}}, "gap_of_these_bands_eV": 1.38}, "structure": {"cell": {"a": 6.6, "c": 6.79}, "sites": [["In", "2c", "1/3", "2/3", 0], ["Ge", "2e", 0, 0, 0.174], ["Se", "6k", 0.3459, 0, 0.2621]], "relaxed_in": "r²SCAN+rVV10", "starting_structure": "a calculated one, made by putting other elements into a structure from the Materials Project or the Crystallography Open Database and relaxing it with the learned potential PET-OMat"}, "ground_state": {"method": "r²SCAN+rVV10", "program": "dft", "energy_above_hull_meV_per_atom": 0, "magnetic_order": "none"}, "notes_on_the_results": {"notes": ["The bands are r²SCAN's, corrected by a fit to HSE06's own levels at 37 k-points. Near the edges the fit misses a point that is left out of it by about 2 meV, on average.", "The bands have a gap of 1.38 eV, against a gap of 1.05 eV in r²SCAN with spin–orbit coupling.", "Within 0.3 eV of their bottom, the conduction bands have minima at Γ (one valley).", "The undoped values hang on the gap, and the coefficient above all on the assumption that electrons and holes have the same relaxation time. At 900 K they hold only for a perfect crystal, since a real one's defects can outnumber so few carriers. At 900 K the coefficient can be tens of μV/K off, since the sums count no state over 18 kT from the Fermi level. At 300 and 600 K the gap is too wide for the sums to give them.", "A null Seebeck coefficient at one doping is where the Fermi level would lie over 0.5 eV beyond the gap, which wasn't calculated.", "The highest power factor is sought among the dopings of 10¹⁷ to 10²¹ per cm³ that give the coefficient the carriers' own sign, and leave the Fermi level within 0.5 eV of the gap. At 900 K it is still rising at one of those limits. At 900 K its coefficient is under 100 μV/K in size, so the carriers' own conduction of heat would leave a poor thermoelectric.", "The remaining notes are on the crystal's structure and ground state.", "At its size, the gap in r²SCAN+rVV10 is typically 20 to 40% too narrow, by our tests, and can be under half the real one."], "on_the_method": {"known_error": "In our only tests with gaps over 1 eV in r²SCAN, on three oxides and TiCoSb, whose gaps reach 2.2 eV, it fell short of all 14 measured coefficients, typically by a third."}}, "run_times": {"this_property": ["r²SCAN single point, 2 runs (10 atoms): 8 s (4×4×4 k-mesh) and 12 s (192 k-points) on 4 vCPUs (Intel Xeon 6975P-C).", "r²SCAN single point with band energies, 2 runs (10 atoms, 4×4×4 k-mesh): 3 s (bands at 55 k-points) and 3 s (bands at 42 k-points) on one H100 GPU.", "r²SCAN single point with band energies (10 atoms, 4×4×4 k-mesh, bands at 26 k-points): 4 s on 16 vCPUs (AMD EPYC).", "r²SCAN single point with band energies (10 atoms, 4×4×4 k-mesh, bands at 42 k-points): 18 s on 4 vCPUs (Intel Xeon Platinum 8259CL).", "r²SCAN+SOC single point with band energies, 6 runs (10 atoms, 4×4×4 k-mesh): from 11 s (bands at 3 k-points) to 33 s (bands at 93 k-points) on 16 vCPUs (AMD EPYC), summing to 1.9 min.", "Gaussian-process model of a hybrid's correction to the bands, 3 runs: 1 s each on 4 vCPUs (AMD EPYC), summing to 3 s.", "HSE06+SOC single point with band energies, 4 runs (10 atoms, 3×3×3 k-mesh, light settings): from 67 s (bands at 6 k-points) to 1.7 min (bands at 9 k-points) on 32 vCPUs (AMD EPYC), summing to 5.8 min.", "BoltzTraP2, band interpolation and Boltzmann transport (10 atoms, 8 bands, 195 irreducible k-points): 8 s on 4 vCPUs (AMD EPYC).", "BoltzTraP2, band interpolation and search for valleys (10 atoms, 8 bands, 195 irreducible k-points): 6 s on 4 vCPUs (AMD EPYC).", "Together these used 3.7 vCPU-hours and 6 s of an H100."]}}